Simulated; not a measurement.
{"formula": "NaSrScF6", "space_group": "P-31c", "property": "effective masses", "method": {"name": "r²SCAN without spin–orbit coupling or phonons, as the bare bands' conductivity masses, averaged over each edge's carriers at 300 K", "program": "The DFT code and BoltzTraP2 26.3.1"}, "notes": ["A carrier's mass is the harmonic mean over directions.", "The distance to the next band is the least at one k-point, among the states within 0.1 eV of the edge.", "A density-of-states mass gives the effective density of states at 300 K, and can lie under the conductivity mass where a band isn't parabolic.", "Values are capped at 50 mₑ. A heavier mass is only rough, and the interpolation's noise can make it far too light.", "Coordinates of k are in the reciprocal axes of the conventional cell.", "The remaining notes are on the crystal's structure and ground state.", "The gap of a halide in r²SCAN is typically 25 to 35% too narrow, by our tests."], "caution": "Some of these results are doubtful; see the notes after them.", "structure": {"cell": {"a": 5.619, "c": 10.177}, "sites": [["Na", "2c", "1/3", "2/3", 0.25], ["Sr", "2b", 0, 0, 0], ["Sc", "2d", "2/3", "1/3", 0.25], ["F", "12i", 0.0335, 0.3693, 0.6394]], "relaxed_in": "r²SCAN", "starting_structure": "a calculated one from the Alexandria database"}, "values": {"electron_mass_mₑ": "over 50", "electron_masses_by_direction_mₑ": {"in the ab plane": "over 50", "along c": "over 50"}, "electron_density_of_states_mass_mₑ": 23, "effective_density_of_conduction_states_at_300_K_per_cm3": 2.8e+21, "conduction_bottom_at": "Γ", "distance_to_the_next_conduction_band_eV": 0.0, "hole_mass_mₑ": 27, "hole_masses_by_direction_mₑ": {"in the ab plane": 46, "along c": 15}, "hole_density_of_states_mass_mₑ": 37, "effective_density_of_valence_states_at_300_K_per_cm3": 5.5e+21, "valence_top_at": "near k = (0.33, 0, 0)", "distance_to_the_next_valence_band_eV": 0.0}, "ground_state": {"method": "r²SCAN", "program": "dft", "energy_above_hull_meV_per_atom": 33, "magnetic_order": "none"}, "notes_on_the_results": {"notes": ["Electrons, whose edge lies at Γ: 51 mₑ in the ab plane and 86 along c, with a harmonic mean of 59. Their density-of-states mass, with all bands and valleys, is 23.3 mₑ. At the edge's own wavevector, the next band lies 0.08 eV higher. Among the states within 0.1 eV of the edge, that vertical distance falls to zero."], "on_the_method": {"known_error": "We have no test on bands as narrow as its electrons' and holes', whose masses depend strongly on the functional, and whose real carriers often hop as small polarons."}}, "run_times": {"this_property": ["r²SCAN single point with band energies, 3 runs (18 atoms, 48 k-points): from 8 s (bands at 1 k-point) to 19 s (bands at 35 k-points) on 4 vCPUs (Intel Xeon), summing to 44 s.", "r²SCAN single point with band energies, 3 runs (18 atoms, 48 k-points): from 8 s to 25 s (both of those: bands at 320 k-points) on 16 vCPUs, summing to 43 s.", "BoltzTraP2, band interpolation and Boltzmann transport (18 atoms, 21 bands, 218 irreducible k-points): 9 s on 4 vCPUs (Intel Xeon).", "Together these used 15 vCPU-minutes."]}}